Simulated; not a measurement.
{"formula": "ScTe", "space_group": "P6_3/mmc", "property": "surface energy and work function", "of": {"face": "(0 0 0 1)", "termination": "half a plane of Te, with Sc at 1.73 Å beneath it as cut"}, "method": {"name": "r²SCAN+rVV10 on a slab", "program": "dft", "known_error": "In our r²SCAN tests, work functions were 0.2 eV too low on average and up to 0.7 (37 faces of 16 crystals), and five elements' mean surface energies within 21% of measurement; compounds' are untested."}, "notes": ["The surface stress is rough: in our test on one face of a metal, it went from 0.8 to 1.9 N/m with the mesh and the thickness.", "The cut leaves half of one plane on each side, and a face that ends in a whole plane can have very different values.", "The cut breaks 20.4 Sc–Te (2.94 Å) and 6.8 Sc–Sc (3.45 Å) bonds per nm², for the two new faces together.", "The slab is bare and stoichiometric. A learned potential (PET-OMat) chose its cut and starting positions, from which r²SCAN+rVV10 relaxed it. A reconstruction may have been missed, and no other thickness was tried.", "The values leave out spin–orbit coupling."], "values": {"surface_energy_J_per_m2": 1.13, "work_function_eV": 4.32, "tensile_surface_stress_averaged_over_directions_N_per_m": 1.3, "outer_atoms_move_out_from_slab_middle_A": {"Te": -0.06}}, "structure": {"cell": {"a": 4.116, "c": 6.901}, "sites": [["Sc", "2a", 0, 0, 0], ["Te", "2c", "1/3", "2/3", 0.25]], "relaxed_in": "r²SCAN+rVV10", "starting_structure": "a calculated one from the Materials Project", "slab": {"atoms": 16, "thickness_A": 13.8, "surface_cell": {"a": 4.12, "b": 7.13, "gamma": 90.0}}}, "ground_state": {"method": "r²SCAN+rVV10", "program": "dft", "energy_above_hull_meV_per_atom": 0, "magnetic_order": "none"}, "notes_on_the_results": {"notes": ["The remaining notes are on the crystal's structure and ground state.", "Another structure of this formula, a measured one (COD 2018282) in space group P6_3/mmc too but with its atoms arranged differently, lies 17 meV per atom above the crystal."]}, "run_times": {"this_property": ["The learned potential PET-OMat, screening and relaxations of candidate slabs, 3 runs (at most 112 atoms): from 22 s (1 face) to 91 s (13 faces) on 16 vCPUs (Intel Xeon), summing to 2.5 min.", "r²SCAN+rVV10 relaxation in a fixed cell, 4 runs (cell with vacuum): from 1.7 min (16 atoms, 54 k-points, 3 steps) to 16 min (40 atoms, 25 k-points, 7 steps) on 16 vCPUs, summing to 27 min.", "r²SCAN+rVV10 single point, 6 runs: from 33 s (8 atoms, 1,120 k-points) to 5.8 min (40 atoms, 49 k-points, cell with vacuum) on 16 vCPUs, summing to 11 min.", "r²SCAN+rVV10 single point, 2 runs (4 atoms): 86 s (2,128 k-points) and 98 s (2,058 k-points) on 4 vCPUs.", "Together these used 11 vCPU-hours.", "These runs were for 4 cuts of its faces together."]}}